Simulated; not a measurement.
{"formula": "Zn0.633Ru0.367Se", "space_group": "F-43m", "property": "random alloy", "of": {"alloy": "Zn1-xRuxSe", "x": 0.367}, "method": {"name": "r²SCAN on a special quasirandom cell of 60 atoms, at 0 K and without the entropy of mixing", "program": "The DFT code, and icet 4.0 for the arrangement", "known_error": "We have no test on such alloys, and in our tests on six alloys of two metals, the mixing energy missed the measured or fitted one by 17 meV per atom on average, and by 48 in Cu–Au."}, "notes": ["Neither end member was found to have moments, and the cell was calculated without spin.", "The distances are means over each shared site's 4 nearest atoms in the structure that is given, and leave out any bond that the cell has formed since.", "The formation energy is relative to hcp Zn, hcp Ru and trigonal Se.", "Our list of phases has no other structure of this formula, so none was compared."], "caution": "Some of these results are doubtful; see the notes after them.", "values": {"mixing_energy_meV_per_atom": 124.5, "interaction_parameter_eV_per_shared_site": 1.072, "formation_energy_eV_per_atom": -0.383, "density_g_per_cm3": 6.13, "volume_Å3_per_atom": 21.33, "volume_above_vegards_law_percent": -2.2, "mean_lengths_of_the_given_structures_bonds_Å": {"Zn–Se": 2.45, "Ru–Se": 2.44}}, "structure": {"cell": {"a": 5.552}, "sites": [[{"Zn": 0.633, "Ru": 0.367}, "4a", 0, 0, 0], ["Se", "4c", 0.25, 0.25, 0.25]], "relaxed_in": "r²SCAN", "starting_structure": "one between the relaxed ZnSe and RuSe, both begun in the structure of ZnSe, which is a measured one from the Crystallography Open Database"}, "ground_state": {"method": "r²SCAN", "program": "dft", "energy_above_hull_meV_per_atom": 300}, "notes_on_the_results": {"notes": ["The cell didn't keep the structure that is given, since its atoms moved up to 1.0 Å from their sites and it was strained by 4%, so its values are those of a distorted form.", "The cell has no gap in r²SCAN, so HSE06 wasn't run.", "Among measured and predicted phases the hull is of ZnSe (F-43m), RuSe2 (Pa-3) and Ru, and lies 176 meV per atom below the end members in this structure, from which the mixing energy is taken.", "The mixing energy takes the end members on the cell's own k-points, and would be 124.4 meV per atom with them on their usual meshes. In our tests on small cells of metals, the k-points left errors of up to 4 meV per atom in the mixing energy.", "Two Ru atoms in the cell lie only 2.55 Å apart, against 3.54 for the nearest two of Zn, so its values may be those of bonded pairs.", "The structure is the supercell's average, in ZnSe's symmetry, and the atoms lie up to 1.00 Å from its sites. A learned potential took the relaxation's first steps, and DFT finished it."]}, "run_times": {"this_property": ["r²SCAN single point, 13 runs: from 1 s (2 atoms, 9×9×9 k-mesh) to 40 s (4 atoms, 864 k-points, spin-polarised, light settings) on 4 vCPUs, summing to 3.0 min.", "r²SCAN single point (60 atoms, 96 k-points): 18 min on 16 vCPUs (Intel Xeon).", "r²SCAN relaxation, 8 runs (2 atoms): from 3 s (6×6×6 k-mesh, 3 steps) to 2.0 min (8×8×8 k-mesh, spin-polarised, 7 steps) on 4 vCPUs, summing to 4.3 min.", "r²SCAN relaxation (60 atoms, 36 k-points, 4 steps): 21 min on 16 vCPUs (Intel Xeon).", "r²SCAN single point with band energies, 3 runs (2 atoms): from 1 s (6×6×6 k-mesh, bands at 2 k-points) to 8 s (10×10×10 k-mesh, bands at 177 k-points) on 4 vCPUs (Intel Xeon), summing to 11 s.", "The learned potential PET-MAD, first guess at the structure, which DFT may not use (2 atoms): 16 s on 4 vCPUs (AMD EPYC).", "The learned potential PET-MAD, relaxations of the shaken end members, with the choice of their supercell (60 atoms): 54 s on 4 vCPUs (AMD EPYC).", "icet and the learned potential PET-MAD, search for a special quasirandom structure, and its relaxation to start DFT from (60 atoms): 2.6 min on 4 vCPUs (AMD EPYC).", "r²SCAN relaxation, unconverged, 2 runs (60 atoms, 36 k-points, 6 steps): 43 to 52 min each on 16 vCPUs (Intel Xeon).", "Together these used 37 vCPU-hours.", "Its runs, timed or not, include those on its pure end members."]}}